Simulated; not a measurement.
{"formula": "CaAl2SiO6", "space_group": "C2", "property": "infrared spectrum", "method": {"name": "r²SCAN, from the harmonic vibrations at Γ and the Born charges", "program": "dft", "known_error": "In our tests of r²SCAN on 200 measured infrared and Raman lines of 41 crystals, half of the frequencies were within 1.6% and nine in ten within 7%, soft ones worst, but no intensity was compared with a measurement."}, "notes": ["By symmetry, the optical modes are 27A + 30B, seen in both Raman and infrared spectra.", "Only a few kinds of bond are examined in naming a mode's motion, so it may also stretch others.", "The lines are at their harmonic, transverse frequencies. Stability away from Γ wasn't calculated. Intensities are areas, averaged over directions and for a mole of the formula as it's written. A relative one has the largest as 100. Brackets give the direction of the field that is absorbed. Only the main shares of the kinetic energy are given.", "The remaining notes are on the crystal's structure and ground state.", "The gap in r²SCAN is typically 20 to 30% too narrow, by our tests."], "caution": "Some of these results are doubtful; see the notes after them.", "structure": {"cell": {"a": 9.604, "b": 8.633, "c": 5.281, "beta": 105.93}, "sites": [["Ca", "2a", 0, 0, 0], ["Ca", "2b", 0, 0.3775, 0.5], ["Al", "2a", 0, 0.5996, 0], ["Al", "2b", 0, 0.7789, 0.5], ["Al", "4c", 0.2146, 0.2878, 0.0368], ["Si", "4c", 0.2091, 0.0931, 0.5323], ["O", "4c", 0.0959, 0.7712, 0.8627], ["O", "4c", 0.1134, 0.6071, 0.3825], ["O", "4c", 0.1283, 0.4597, 0.928], ["O", "4c", 0.1389, 0.9244, 0.4458], ["O", "4c", 0.1431, 0.2031, 0.2756], ["O", "4c", 0.1459, 0.1636, 0.7628]], "relaxed_in": "r²SCAN", "starting_structure": "a calculated one from the Open Quantum Materials Database"}, "values": {"infrared_active_lines": 57, "strongest_line_cm-1": 951, "its_intensity_km_per_mol": 791, "total_intensity_km_per_mol": 7393, "highest_polar_longitudinal_frequency_cm-1": 1074, "lines": [{"frequency_cm-1": 136, "symmetry": "B (⊥ b)", "relative_intensity": 0, "raman_active": true, "kinetic_energy": "Ca 70%"}, {"frequency_cm-1": 160, "symmetry": "A (∥ b)", "relative_intensity": 0, "raman_active": true, "kinetic_energy": "O 65%, Si 18%, Al 17%"}, {"frequency_cm-1": 164, "symmetry": "B (⊥ b)", "relative_intensity": 13, "raman_active": true, "kinetic_energy": "Ca 51%, O 37%"}, {"frequency_cm-1": 198, "symmetry": "B (⊥ b)", "relative_intensity": 0, "raman_active": true, "kinetic_energy": "O 61%, Al 18%"}, {"frequency_cm-1": 204, "symmetry": "B (⊥ b)", "relative_intensity": 4, "raman_active": true, "kinetic_energy": "O 67%, Al 18%"}, {"frequency_cm-1": 206, "symmetry": "A (∥ b)", "relative_intensity": 0, "raman_active": true, "kinetic_energy": "O 45%, Ca 30%"}, {"frequency_cm-1": 211, "symmetry": "B (⊥ b)", "relative_intensity": 0, "raman_active": true, "kinetic_energy": "Ca 75%, O 17%"}, {"frequency_cm-1": 215, "symmetry": "A (∥ b)", "relative_intensity": 0, "raman_active": true, "kinetic_energy": "O 46%, Ca 37%"}, {"frequency_cm-1": 242, "symmetry": "B (⊥ b)", "relative_intensity": 0, "raman_active": true, "kinetic_energy": "Al 46%, O 30%, Ca 16%"}, {"frequency_cm-1": 248, "symmetry": "A (∥ b)", "relative_intensity": 18, "raman_active": true, "kinetic_energy": "Ca 63%, O 21%"}, {"frequency_cm-1": 262, "symmetry": "B (⊥ b)", "relative_intensity": 30, "raman_active": true, "kinetic_energy": "Ca 67%, O 25%"}, {"frequency_cm-1": 269, "symmetry": "A (∥ b)", "relative_intensity": 15, "raman_active": true, "kinetic_energy": "O 68%, Al 20%"}, {"frequency_cm-1": 291, "symmetry": "A (∥ b)", "relative_intensity": 1, "raman_active": true, "kinetic_energy": "O 41%, Al 38%"}, {"frequency_cm-1": 291, "symmetry": "B (⊥ b)", "relative_intensity": 12, "raman_active": true, "kinetic_energy": "O 64%, Al 25%"}, {"frequency_cm-1": 293, "symmetry": "B (⊥ b)", "relative_intensity": 7, "raman_active": true, "kinetic_energy": "O 77%"}, {"frequency_cm-1": 299, "symmetry": "A (∥ b)", "relative_intensity": 0, "raman_active": true, "kinetic_energy": "O 65%, Al 17%"}, {"frequency_cm-1": 307, "symmetry": "B (⊥ b)", "relative_intensity": 1, "raman_active": true, "kinetic_energy": "O 46%, Al 40%"}, {"frequency_cm-1": 316, "symmetry": "B (⊥ b)", "relative_intensity": 14, "raman_active": true, "kinetic_energy": "O 66%"}, {"frequency_cm-1": 333, "symmetry": "A (∥ b)", "relative_intensity": 2, "raman_active": true, "kinetic_energy": "O 64%, Al 26%"}, {"frequency_cm-1": 340, "symmetry": "A (∥ b)", "relative_intensity": 2, "raman_active": true, "kinetic_energy": "O 63%, Al 18%"}, {"frequency_cm-1": 352, "symmetry": "B (⊥ b)", "relative_intensity": 31, "raman_active": true, "kinetic_energy": "O 60%, Al 30%"}, {"frequency_cm-1": 365, "symmetry": "B (⊥ b)", "relative_intensity": 6, "raman_active": true, "kinetic_energy": "O 50%, Al 40%"}, {"frequency_cm-1": 367, "symmetry": "A (∥ b)", "relative_intensity": 17, "raman_active": true, "kinetic_energy": "O 76%, Al 21%"}, {"frequency_cm-1": 373, "symmetry": "A (∥ b)", "relative_intensity": 2, "raman_active": true, "kinetic_energy": "O 80%, Al 16%"}, {"frequency_cm-1": 380, "symmetry": "B (⊥ b)", "relative_intensity": 21, "raman_active": true, "kinetic_energy": "O 58%, Al 36%"}, {"frequency_cm-1": 394, "symmetry": "B (⊥ b)", "relative_intensity": 19, "raman_active": true, "kinetic_energy": "O 83%"}, {"frequency_cm-1": 401, "symmetry": "A (∥ b)", "relative_intensity": 8, "raman_active": true, "kinetic_energy": "O 80%, Al 16%"}, {"frequency_cm-1": 413, "symmetry": "B (⊥ b)", "relative_intensity": 50, "raman_active": true, "kinetic_energy": "O 54%, Al 39%"}, {"frequency_cm-1": 423, "symmetry": "A (∥ b)", "relative_intensity": 0, "raman_active": true, "kinetic_energy": "O 63%, Al 24%"}, {"frequency_cm-1": 426, "symmetry": "B (⊥ b)", "relative_intensity": 30, "raman_active": true, "kinetic_energy": "O 73%, Al 20%"}, {"frequency_cm-1": 446, "symmetry": "A (∥ b)", "relative_intensity": 0, "raman_active": true, "kinetic_energy": "O 80%"}, {"frequency_cm-1": 466, "symmetry": "B (⊥ b)", "relative_intensity": 16, "raman_active": true, "kinetic_energy": "O 83%", "motion": "stretches Al–O"}, {"frequency_cm-1": 472, "symmetry": "A (∥ b)", "relative_intensity": 97, "raman_active": true, "kinetic_energy": "O 72%, Al 24%"}, {"frequency_cm-1": 510, "symmetry": "A (∥ b)", "relative_intensity": 0, "raman_active": true, "kinetic_energy": "O 75%, Al 19%"}, {"frequency_cm-1": 519, "symmetry": "B (⊥ b)", "relative_intensity": 32, "raman_active": true, "kinetic_energy": "Al 52%, O 41%", "motion": "stretches Al–O"}, {"frequency_cm-1": 524, "symmetry": "A (∥ b)", "relative_intensity": 1, "raman_active": true, "kinetic_energy": "O 65%, Al 32%", "motion": "stretches Al–O"}, {"frequency_cm-1": 536, "symmetry": "B (⊥ b)", "relative_intensity": 8, "raman_active": true, "kinetic_energy": "O 90%", "motion": "stretches Al–O"}, {"frequency_cm-1": 549, "symmetry": "A (∥ b)", "relative_intensity": 0, "raman_active": true, "kinetic_energy": "O 74%, Al 17%"}, {"frequency_cm-1": 558, "symmetry": "A (∥ b)", "relative_intensity": 15, "raman_active": true, "kinetic_energy": "O 79%"}, {"frequency_cm-1": 561, "symmetry": "B (⊥ b)", "relative_intensity": 16, "raman_active": true, "kinetic_energy": "O 54%, Al 23%, Si 22%"}, {"frequency_cm-1": 573, "symmetry": "B (⊥ b)", "relative_intensity": 17, "raman_active": true, "kinetic_energy": "Al 51%, O 46%", "motion": "stretches Al–O"}, {"frequency_cm-1": 630, "symmetry": "B (⊥ b)", "relative_intensity": 4, "raman_active": true, "kinetic_energy": "O 50%, Al 35%", "motion": "stretches Al–O"}, {"frequency_cm-1": 637, "symmetry": "A (∥ b)", "relative_intensity": 3, "raman_active": true, "kinetic_energy": "O 37%, Al 35%, Si 28%", "motion": "stretches Al–O"}, {"frequency_cm-1": 665, "symmetry": "A (∥ b)", "relative_intensity": 0, "raman_active": true, "kinetic_energy": "O 60%, Si 20%, Al 19%"}, {"frequency_cm-1": 684, "symmetry": "B (⊥ b)", "relative_intensity": 7, "raman_active": true, "kinetic_energy": "Al 39%, O 36%, Si 24%", "motion": "stretches Al–O"}, {"frequency_cm-1": 760, "symmetry": "B (⊥ b)", "relative_intensity": 65, "raman_active": true, "kinetic_energy": "O 76%, Al 22%", "motion": "stretches Al–O"}, {"frequency_cm-1": 765, "symmetry": "A (∥ b)", "relative_intensity": 14, "raman_active": true, "kinetic_energy": "O 78%, Al 18%", "motion": "stretches Al–O"}, {"frequency_cm-1": 835, "symmetry": "B (⊥ b)", "relative_intensity": 77, "raman_active": true, "kinetic_energy": "O 69%, Al 18%", "motion": "stretches Al–O"}, {"frequency_cm-1": 859, "symmetry": "A (∥ b)", "relative_intensity": 23, "raman_active": true, "kinetic_energy": "O 69%, Al 28%", "motion": "stretches Al–O"}, {"frequency_cm-1": 889, "symmetry": "B (⊥ b)", "relative_intensity": 3, "raman_active": true, "kinetic_energy": "O 73%, Al 15%", "motion": "stretches Al–O and Si–O"}, {"frequency_cm-1": 928, "symmetry": "A (∥ b)", "relative_intensity": 0, "raman_active": true, "kinetic_energy": "O 78%, Si 16%", "motion": "stretches Si–O and Al–O"}, {"frequency_cm-1": 949, "symmetry": "A (∥ b)", "relative_intensity": 18, "raman_active": true, "kinetic_energy": "O 71%, Si 25%", "motion": "stretches Si–O"}, {"frequency_cm-1": 951, "symmetry": "B (⊥ b)", "relative_intensity": 100, "raman_active": true, "kinetic_energy": "O 67%, Si 31%", "motion": "stretches Si–O"}, {"frequency_cm-1": 971, "symmetry": "A (∥ b)", "relative_intensity": 23, "raman_active": true, "kinetic_energy": "O 67%, Si 31%", "motion": "stretches Si–O"}, {"frequency_cm-1": 977, "symmetry": "B (⊥ b)", "relative_intensity": 32, "raman_active": true, "kinetic_energy": "O 67%, Si 31%", "motion": "stretches Si–O"}, {"frequency_cm-1": 1007, "symmetry": "A (∥ b)", "relative_intensity": 46, "raman_active": true, "kinetic_energy": "O 75%, Si 24%", "motion": "stretches Si–O"}, {"frequency_cm-1": 1008, "symmetry": "B (⊥ b)", "relative_intensity": 7, "raman_active": true, "kinetic_energy": "O 75%, Si 23%", "motion": "stretches Si–O"}]}, "ground_state": {"method": "r²SCAN", "program": "dft", "energy_above_hull_meV_per_atom": 21, "magnetic_order": "none"}, "notes_on_the_results": {"notes": ["The second strongest line, at 472 cm⁻¹, is 97% as strong as the strongest, so a small error could make them change places.", "The Born charges, as means over directions and each element's atoms, are 2.41 for Ca, 2.90 for Al, 3.17 for Si and −1.90 for O. A line's dipole needn't follow from the mean Born charges, since their principal values run from −2.50 to −1.43 for O."]}, "run_times": {"this_property": ["r²SCAN DFPT Γ-point phonons, permittivity and Born charges with their ground state (20 atoms, 48 k-points, further k-points of its own for the field's response): 84 s on 16 vCPUs (Intel Xeon)."]}}